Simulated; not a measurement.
{"formula": "LaMnC", "space_group": "P-1", "property": "Bader charges", "method": {"name": "r²SCAN, with Bader's analysis of the density", "program": "our DFT code", "known_error": "In our tests on over 100 crystals, our DFT code's and VASP's mean charges of an element differed by 0.01 e in the median, and by about 0.3 e at most, in perchlorates, where our DFT code's match a calculation with all the electrons."}, "notes": ["A Bader charge is not an oxidation state: in a salt it's usually smaller, and in an alloy it also counts how the atoms share the space.", "Our own script averages the atoms' charges, and gives any maximum of the density on a bond between two like atoms of a non-metal or metalloid to those atoms.", "Electrons between the atoms, as in an electride, count as an atom's unless the density has a maximum there.", "The remaining notes are on the crystal's structure and ground state.", "r²SCAN can give a metal moments that are too large, or that the real one lacks, and can choose the wrong order."], "caution": "The crystal's structure or ground state is in some doubt; see the notes after the results.", "structure": {"cell": {"a": 3.833, "b": 6.314, "c": 9.305, "alpha": 88.88, "beta": 87.72, "gamma": 74.29}, "sites": [["La", "2i", 0.1072, 0.4418, 0.1698], ["La", "2i", 0.3692, 0.0554, 0.6706], ["Mn", "2i", 0.1917, 0.6258, 0.5311], ["Mn", "2i", 0.302, 0.8738, 0.0338], ["C", "2i", 0.1812, 0.1634, 0.948], ["C", "2i", 0.3291, 0.3396, 0.4453]], "relaxed_in": "r²SCAN", "starting_structure": "a calculated one from the Alexandria database"}, "values": {"mean_charges_e": {"La": 1.31, "Mn": 0.36, "C": -1.66}, "mean_basin_volumes_Å3": {"La": 24.1, "Mn": 15.9, "C": 14.1}}, "ground_state": {"method": "r²SCAN", "program": "our DFT code", "energy_above_hull_meV_per_atom": 78, "magnetic_order": "antiferromagnetic"}, "notes_on_the_results": {"notes": ["The remaining notes are on the crystal's structure and ground state.", "The crystal's relaxation began in space group Pnma with 12 atoms in the primitive cell, and didn't keep that symmetry.", "Another structure of this formula, one from Alexandria in space group P4/nmm, lies 10 meV per atom below the crystal."]}, "run_times": {"this_property": ["Our DFT code, r²SCAN single point with Bader charges (24 atoms, 240 k-points, spin-polarised): 2.4 min on 16 vCPUs (AMD EPYC)."]}}